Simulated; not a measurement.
{"series": "A molecule breaks one of a surface atom's bonds (the proton's relay: none; the surface: β-Si₃N₄(0001) with 6.0 OH and 6.0 NH per nm²; the site: 1; the bond: to *N (a back bond); the atom's end groups: F₂; the atom's bonds to the solid: 2; the earlier steps: 1 × HF)", "what_changes": "the etchant", "about": "These values are gathered from the members' own records, and the series may have further members that aren't given here. A pair of members is compared in the methods that have both. The methods disagree on it if two put it in opposite orders, each by more than any stated margin, and it's otherwise too close to tell if one is within that margin. Signs are counted likewise. A percentage is null where the mean size is within the margin. Agreement between methods doesn't show that they're right.", "quantities": [{"quantity": "the adsorption energy, in eV", "methods_and_checks": ["Plane-wave PAW DFT on slabs in VASP 6.6.1, with no zero-point terms. A learned potential proposed the structures, r²SCAN+rVV10 converged them, and any other method is a single point on those. Where 17 saddles from the same search were set against experiments, mostly for small molecules on silicon and metals, r²SCAN+rVV10's energy from the gas was off by 0.38 eV on average (70% of their mean size), and too low in 16. Against seven measured activation energies of eliminations from silanes, halodisilanes and germanes in the gas, r²SCAN+rVV10 with zero-point terms was off by 0.18 eV on average (8%), and missed our mark on the changes between like reactions (0.28 eV off, or about 100% of their mean size). On those molecules ωB97M-V (7%) and CCSD(T) (5%) met our marks. The highest step of one atom's removal didn't predict the measured activation energies of eight whole etches of Si and SiO₂, and missed our mark. Three of those, all by halogens or their atoms, had a stage for which no path to a stable product was found, and the other five were off by 0.8 eV on average (about 80%). These checks, and any counts of repeated searches, are from calculations in our DFT code, another code. The quickest 26 of 28 steps that were searched afresh in both codes had the same sort of outcome, though in one a search found only a part of the path. Their r²SCAN+rVV10 barriers and other energies differed by a mean 0.018 eV (under 2%), and by at most 0.05 eV but for two reaction energies (0.13 and 0.28 eV), whose searches probably found different products. The other 2 weren't compared. RPBE has no dispersion term, so can put a state that dispersion binds, as it does a large adsorbed molecule, far too high. The methods' agreement is therefore also counted without it."], "members": [{"member": "HCl", "note": "Its own record lists a doubt. In its adsorbed complex a proton is shared or has passed to a base.", "r²SCAN+rVV10": -0.67, "HSE06-D3(BJ)": -0.65, "rev-vdW-DF2": -0.56, "RPBE": -0.02}, {"member": "HF", "note": "Its own record lists a doubt.", "r²SCAN+rVV10": -0.75, "HSE06-D3(BJ)": -0.65, "rev-vdW-DF2": -0.68, "RPBE": -0.38}, {"member": "H₂O", "note": "Its own record lists a doubt.", "r²SCAN+rVV10": -0.85, "HSE06-D3(BJ)": -0.78, "rev-vdW-DF2": -0.79, "RPBE": -0.44}], "agreement": {"margin": 0.03, "all methods but RPBE": {"on_each_member's_sign": {"agree": 3, "disagree": 0}, "on_each_pair's_order": {"agree": 2, "disagree": 0, "too_close_to_tell": 1}}, "all methods": {"on_each_member's_sign": {"agree": 2, "disagree": 0, "too_close_to_tell": 1}, "on_each_pair's_order": {"agree": 2, "disagree": 0, "too_close_to_tell": 1}}, "HSE06-D3(BJ) against r²SCAN+rVV10": {"on_each_member's_sign": {"agree": 3, "disagree": 0}, "on_each_pair's_order": {"agree": 2, "disagree": 0, "too_close_to_tell": 1}, "mean_difference": 0.0633, "mean_absolute_difference_as_percent_of_the_mean_size": 8.4, "mean_absolute_difference_in_changes_between_members_as_percent_of_their_mean_size": 44.4}, "rev-vdW-DF2 against r²SCAN+rVV10": {"on_each_member's_sign": {"agree": 3, "disagree": 0}, "on_each_pair's_order": {"agree": 3, "disagree": 0}, "mean_difference": 0.08, "mean_absolute_difference_as_percent_of_the_mean_size": 10.6, "mean_absolute_difference_in_changes_between_members_as_percent_of_their_mean_size": 27.8}, "RPBE against r²SCAN+rVV10": {"on_each_member's_sign": {"agree": 2, "disagree": 0, "too_close_to_tell": 1}, "on_each_pair's_order": {"agree": 3, "disagree": 0}, "mean_difference": 0.477, "mean_absolute_difference_as_percent_of_the_mean_size": 63.0, "mean_absolute_difference_in_changes_between_members_as_percent_of_their_mean_size": 155.6}}}, {"quantity": "the reaction energy, in eV", "methods_and_checks": ["Plane-wave PAW DFT on slabs in VASP 6.6.1, with no zero-point terms. A learned potential proposed the structures, r²SCAN+rVV10 converged them, and any other method is a single point on those. Where 17 saddles from the same search were set against experiments, mostly for small molecules on silicon and metals, r²SCAN+rVV10's energy from the gas was off by 0.38 eV on average (70% of their mean size), and too low in 16. Against seven measured activation energies of eliminations from silanes, halodisilanes and germanes in the gas, r²SCAN+rVV10 with zero-point terms was off by 0.18 eV on average (8%), and missed our mark on the changes between like reactions (0.28 eV off, or about 100% of their mean size). On those molecules ωB97M-V (7%) and CCSD(T) (5%) met our marks. The highest step of one atom's removal didn't predict the measured activation energies of eight whole etches of Si and SiO₂, and missed our mark. Three of those, all by halogens or their atoms, had a stage for which no path to a stable product was found, and the other five were off by 0.8 eV on average (about 80%). These checks, and any counts of repeated searches, are from calculations in our DFT code, another code. The quickest 26 of 28 steps that were searched afresh in both codes had the same sort of outcome, though in one a search found only a part of the path. Their r²SCAN+rVV10 barriers and other energies differed by a mean 0.018 eV (under 2%), and by at most 0.05 eV but for two reaction energies (0.13 and 0.28 eV), whose searches probably found different products. The other 2 weren't compared. RPBE has no dispersion term, so can put a state that dispersion binds, as it does a large adsorbed molecule, far too high. The methods' agreement is therefore also counted without it."], "members": [{"member": "HCl", "note": "Its path reached no stable product. In its adsorbed complex a proton is shared or has passed to a base."}, {"member": "HF", "note": "Its own record lists a doubt. It's to the lowest product found, which is at another bond or site than the path. The path's own is -1.06 eV in r²SCAN+rVV10. The lowest product also has Si85–N99 parted, which its energy includes.", "r²SCAN+rVV10": -1.81, "HSE06-D3(BJ)": -1.58, "rev-vdW-DF2": -1.61, "RPBE": -1.78}, {"member": "H₂O", "note": "Its own record lists a doubt. It's to the lowest product found, which is at another bond or site than the path. The path's own is -0.11 eV in r²SCAN+rVV10. The lowest product also has Si85–N99 parted, which its energy includes.", "r²SCAN+rVV10": -1.52, "HSE06-D3(BJ)": -1.32, "rev-vdW-DF2": -1.34, "RPBE": -1.29}], "agreement": {"margin": 0.03, "all methods but RPBE": {"on_each_member's_sign": {"agree": 2, "disagree": 0}, "on_each_pair's_order": {"agree": 1, "disagree": 0}}, "all methods": {"on_each_member's_sign": {"agree": 2, "disagree": 0}, "on_each_pair's_order": {"agree": 1, "disagree": 0}}, "HSE06-D3(BJ) against r²SCAN+rVV10": {"on_each_member's_sign": {"agree": 2, "disagree": 0}, "on_each_pair's_order": {"agree": 1, "disagree": 0}, "mean_difference": 0.215, "mean_absolute_difference_as_percent_of_the_mean_size": 12.9, "mean_absolute_difference_in_changes_between_members_as_percent_of_their_mean_size": 10.3}, "rev-vdW-DF2 against r²SCAN+rVV10": {"on_each_member's_sign": {"agree": 2, "disagree": 0}, "on_each_pair's_order": {"agree": 1, "disagree": 0}, "mean_difference": 0.19, "mean_absolute_difference_as_percent_of_the_mean_size": 11.4, "mean_absolute_difference_in_changes_between_members_as_percent_of_their_mean_size": 6.9}, "RPBE against r²SCAN+rVV10": {"on_each_member's_sign": {"agree": 2, "disagree": 0}, "on_each_pair's_order": {"agree": 1, "disagree": 0}, "mean_difference": 0.13, "mean_absolute_difference_as_percent_of_the_mean_size": 7.8, "mean_absolute_difference_in_changes_between_members_as_percent_of_their_mean_size": 69.0}}}]}